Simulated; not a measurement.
{"property": "capture of carriers at a defect's level", "host": "α-quartz SiO₂", "formula": "SiO2", "space_group": "P3_221", "defect": "C on a site of O next to an interstitial Na", "symbol": "C_O–Na_i", "level": "(+2/+1)", "series": ["Capture at the levels of C_O–Na_i in α-quartz SiO₂", "Capture at the (+2/+1) level of C_O in α-quartz SiO₂, alone and with a neighbouring defect", "Capture at the (+2/+1) level of Na_i in α-quartz SiO₂, alone and with a neighbouring defect"], "method": "Every value is calculated by DFT, and not measured, in our plane-wave PAW DFT code. Each is under its method's name: the screened hybrid HSE06; DD-r²SCAN, which is r²SCAN with a share of 1/ε∞ = 0.417 of unscreened exact exchange; the middle-range hybrid HISS; or plain r²SCAN, whose gap is too narrow. The cell has 144 sites, on r²SCAN's lattice, with one mean-value k-point and smooth cutoffs centred on 510 eV (HSE06 and HISS) and 540 eV (DD-r²SCAN and r²SCAN). Each charge's start came from a search of many sites, shapes and spins in r²SCAN and HSE06, on an earlier build. HSE06 relaxed those starts. To find two states that a downhill path joins, one charge's structure is then given the other charge and relaxed. Each method relaxed both states at those spins, and followed each along the line through the minima, with closed shells kept unpolarised. Lower electronic states were searched for at both minima's structures, and not at the other points. The points take a looser SCF tolerance than the default, which moved a test's energy by under 0.2 meV. Where the carrier leaves its orbital on the defect, the difference of the two curves is extended as a straight line. Levels have Kumagai and Oba's correction (Phys. Rev. B 89, 195205), and count from that method's own band edges. The ions beyond the cell are added, as a second vibration that a point charge displaces, to the relaxation energies, Huang–Rhys factors, light, barriers and cross-sections. Cross-sections follow Alkauskas, Yan and Van de Walle (Phys. Rev. B 90, 075202), on each method's anharmonic curves. All take HSE06's electron–phonon coupling with the bands within 26 meV of the edge, uncorrected for the cell's charge, and a point charge's Sommerfeld factor at HSE06's harmonic mean mass. That analysis is by our own code. There is no spin–orbit coupling, dispersion term, vibrational entropy or narrowing of the gap by vibrations.", "lab_check": {"result": "This kind missed most of the marks that were set before it was compared with measurements. Only its levels passed. The figures are HSE06's, mostly for Si, Ge and GaN, and no gate oxide or silicon nitride was checked.", "levels": "Passed in HSE06 and DD-r²SCAN, and missed in the other two. 55 of 57 were found, and missed by 0.13 eV on average (10% of the gap), and by up to 0.67. DD-r²SCAN's missed by 0.13, HISS's by 0.18 and r²SCAN's by 0.28. Differences within a host missed by 0.14 eV, which is 90% of their mean size, though those over 0.2 eV had the right sign in 93% of pairs. The only three in oxides (Ga₂O₃ and ZnO) were all about 0.4 eV too shallow (34 to 71% of their depth). HSE06's gaps of GaN and AlN are 8% too narrow, and the other hybrids' 5 to 16% too wide. Oxides' gaps may be further off.", "relaxation_energies": "Missed. 20 were too large by 0.17 eV on average (53% of the measured mean), as an offset and not a factor, and the other hybrids' were larger still. In GaN about 0.07 eV of that comes from how the measured ones are defined. Changes within a host were good to 28%, and those over 0.1 eV had the right sign in 96% of pairs. Ten phonon energies were 37% too low, largely as they leave out the ions beyond the cell.", "light": "Missed. All 16 energies were too low, by 0.45 eV on average (17%; DD-r²SCAN's missed by 12% and HISS's by 11%) and by up to 1.3 in ZnO, though changes over 0.2 eV within a host all had the right sign. Ten widths in GaN were within 11% on average, but their order was unreliable.", "cross_sections": "Missed badly. 30 of 44 got a value. The 16 that release under three times their relaxation energy were off by a median factor of 10, and by up to 10⁵. The other 14 were off by a median factor of about 6,000, and by up to 10¹⁰ or more, nearly all too low, as were all 7 at attractive centres.", "barriers": "Missed. The cross-sections' own had a value for only 11, which missed by 0.02 eV on average, or as much as their size. Of the 16 classical barriers on the curves, 8 were under 0.1 eV, and the rest were 0.12 to 2.3 eV. So a high barrier or a small cross-section here doesn't show that the real capture is slow."}, "known_error": "A random sample, of 69 levels of 25 defects, was repeated in HSE06 in a cell about twice as large, at one k-point. In gaps over 2 eV the levels moved by 0.3% of the gap on average, the relaxation energies by 1.5% of their mean and the barriers by 5% of theirs. In narrower gaps those were 1.3%, 7% and 27%, the last mostly in a few cases. Cross-sections typically moved under twofold, but at worst by over 10⁵ (in Ge). By the later, fuller set of those repeats, about one in nine distances between the minima, and one in seven Huang–Rhys factors, moved by 10% or more. Searching 26 crossings in all coordinates changed their barriers by about 20% of their mean, and lowered 5 by over 0.1 eV. In a small cell, VASP's HSE06 repeated 172 sums of the two relaxation energies to 0.3% of their mean in the wider gaps, and to 0.5% in the narrower. In one more it ended in another electronic state, and was 55% higher. A barrier that rests on an extended curve is rough. Searching 61 defects again, with three times the random moves, found a lower state at 7 of their 183 stable charges (4%).", "definitions": "Q is the mass-weighted distance along the straight line from the higher charge's minimum (x = 0) to the lower's (x = 1). A charge's relaxation energy is its energy at the other's structure above its own minimum. Its phonon energy is from the cell's curvature along Q about that minimum, and its Huang–Rhys factor counts the phonons in its relaxation. A barrier on the curves is the least classical energy at which the two states meet, with the carrier at its band's edge. Tunnelling or a crossing off the line can make a real activation energy far lower, and a repulsive centre's field adds to it. Marcus's is (released − λ)²/4λ, for the mean relaxation energy λ, where the two are within twofold. A capture is inverted if it releases more than the final charge's relaxation energy. Light's energies are vertical ones, between the level and that band's edge. They're given where they lie in the gap and both charges keep the carrier on the defect, and don't show that it glows. A width is at half height, for a Gaussian. It takes one vibration along the line for all those in the cell, and so is narrower than they would give wherever soft and stiff ones both take part. A cross-section is for direct capture by many phonons alone, into one final structure, and is the coefficient over √(3kT/m), with the density-of-states mass. It leaves out capture through excited or hydrogen-like states, other vibrations, Auger capture and light, so a real one can be far larger. The carrier is taken to be in its band, though many oxides trap holes by themselves. A host's atom between the sites, with an empty site beside it, has sometimes just swung aside by about 1 Å, with its bonds whole. A small v is a vacancy.", "notes_with_values_in_HSE06_unless_they_name_another_method": ["Some of these results are doubtful; see the notes after them."], "band_gap_eV": {"HSE06": 7.82, "DD-r²SCAN": 10.58, "HISS": 8.97, "r²SCAN": 6.61}, "level_above_valence_band_eV": {"HSE06": 1.51, "DD-r²SCAN": 2.76, "HISS": 2.01, "r²SCAN": 0.53}, "distance_between_the_minima_u½Å": {"HSE06": 9.07, "DD-r²SCAN": 9.74, "HISS": 9.54, "r²SCAN": 8.7}, "longest_move_of_an_atom_Å": {"HSE06": 0.89, "DD-r²SCAN": 0.89, "HISS": 0.89, "r²SCAN": 0.87}, "part_of_each_relaxation_energy_from_ions_beyond_the_cell_eV": 0.33, "states": [{"charge": 2, "net_spin_μB": 1, "structure_in_HSE06": "One Na lies between the sites, with 5 O at 2.21 to 2.52 Å. One C lies between the sites, with 1 O at 1.49 Å and 2 Si at 1.91 Å. A 2-fold site of O is empty, 1.66 Å from the Na and 1.48 Å from the C. Those two atoms are 3.12 Å apart.", "relaxation_is_a_rough_one_from_an_extended_curve_in": "r²SCAN", "relaxation_energy_eV": {"HSE06": 2.26, "DD-r²SCAN": 2.34, "HISS": 2.43, "r²SCAN": 2.44}, "phonon_energy_meV": {"HSE06": 48, "DD-r²SCAN": 47, "HISS": 49, "r²SCAN": 44}, "Huang_Rhys_factor": {"HSE06": 42.0, "DD-r²SCAN": 45.0, "HISS": 46.0, "r²SCAN": 50.0}}, {"charge": 1, "net_spin_μB": 2, "structure_in_HSE06": "One Na lies between the sites, with 5 O at 2.18 to 2.59 Å, 1 C at 2.34 Å and 1 Si at 2.80 Å. One C lies 0.59 Å from a 2-fold site of O, with 2 Si at 1.81 Å and 1 Na at 2.34 Å. Those two atoms are 2.34 Å apart.", "relaxation_energy_eV": {"HSE06": 4.69, "DD-r²SCAN": 5.3, "HISS": 5.2, "r²SCAN": 4.56}, "phonon_energy_meV": {"HSE06": 21, "DD-r²SCAN": 20, "HISS": 21, "r²SCAN": 21}, "Huang_Rhys_factor": {"HSE06": 210.0, "DD-r²SCAN": 250.0, "HISS": 240.0, "r²SCAN": 200.0}}], "electron_capture": {"reaction": "C_O–Na_i(+2) + e⁻ → C_O–Na_i(+1)", "centre": "attractive", "energy_released_eV": {"HSE06": 6.31, "DD-r²SCAN": 7.82, "HISS": 6.96, "r²SCAN": 6.08}, "barrier_rests_on_an_extended_curve_in": "HSE06 and r²SCAN", "barrier_on_the_curves_eV": {"HSE06": "0.3 to 1.0, by where the extension begins", "r²SCAN": "0.3 to 0.5, by where the extension begins"}, "Marcus's_barrier_eV": {"r²SCAN": 0.48}, "emitted_light_eV": {"HSE06": 1.62, "DD-r²SCAN": 2.52, "HISS": 1.77, "r²SCAN": 1.52}, "its_width_at_0_K_eV": {"DD-r²SCAN": 0.7, "HISS": 0.67, "r²SCAN": 0.68}, "absorbed_light_that_frees_the_carrier_eV": {"DD-r²SCAN": 10.15}, "doubts_on_the_cross_section": "An attractive centre often captures much faster through its hydrogen-like states.", "direct_multiphonon_cross_section_at_300_K_cm²": {"DD-r²SCAN": 1.3e-22, "HISS": 1.9e-18}, "its_range_among_the_hybrids_in_decades": 4.2, "in_HSE06": {"coupling_eV_per_u½Å": 0.012, "coupling_taken_at": "C_O–Na_i(+1)", "Sommerfeld_factor_at_300_K": 51.0}}, "hole_capture": {"reaction": "C_O–Na_i(+1) + h⁺ → C_O–Na_i(+2)", "centre": "repulsive", "energy_released_eV": {"HSE06": 1.51, "DD-r²SCAN": 2.76, "HISS": 2.01, "r²SCAN": 0.53}, "barrier_on_the_curves_eV": {"DD-r²SCAN": "not found, as the level stops moving"}, "Marcus's_barrier_eV": {"r²SCAN": 0.63}, "emitted_light_eV": {"DD-r²SCAN": 0.43}, "absorbed_light_that_frees_the_carrier_eV": {"HSE06": 6.2, "DD-r²SCAN": 8.06, "HISS": 7.2, "r²SCAN": 5.09}, "doubts_on_the_cross_section": "In HISS the curves cross close to the minimum at which the coupling was taken, where a coupling that is linear in the move vanishes, so the cross-section may be off tenfold or more, mostly by being too small. A point charge overstates the repulsion of so heavy or weakly screened a carrier.", "direct_multiphonon_cross_section_at_300_K_cm²": {"HSE06": "under 1e-24", "HISS": "under 1e-24", "r²SCAN": "under 1e-24"}, "in_HSE06": {"coupling_eV_per_u½Å": 0.0059, "coupling_taken_at": "C_O–Na_i(+1)", "Sommerfeld_factor_at_300_K": 4.2e-10}}, "agreement_between_methods": {"the_level_lies": {"in the gap's lower half": "HSE06, DD-r²SCAN, HISS and r²SCAN"}, "the_electron's_capture_is": {"inverted": "HSE06, DD-r²SCAN, HISS and r²SCAN"}, "the_hole's_capture_is": {"not inverted": "HSE06, HISS and r²SCAN", "inverted": "DD-r²SCAN"}, "range_of_λ_among_the_hybrids_as_percent_of_its_mean": 9}, "atoms_in_HSE06": {"orbital_that_takes_the_carrier": "By Löwdin's projections at x = 0.5 and one k-point, which can make like atoms differ, it has 65% on C1 (mostly p) and 18% on O1 (mostly p), and 0% on the half of the atoms that is furthest from the defect.", "bonds_and_near_distances_that_change_most_Å_from_+2_to_+1": ["O1–C1 1.486 → 2.861", "Na1–C1 3.123 → 2.338", "Si4–O1 1.845 → 1.617", "O3–Na1 2.304 → 2.506", "O1–Si3 1.792 → 1.617", "O2–Na1 2.306 → 2.432"], "columns": "atom | place at x = 0, in Å from the defect's middle | move to x = 1, in Å | moments at x = 0 and 1, in μB | Bader charges likewise", "nearest_atoms": ["Na1 | 1.46 0.57 -0.26 | 0.02 0.08 -0.21 | 0.01 0.07 | 0.89 0.88", "C1 | -1.37 -0.61 0.30 | 0.75 0.40 -0.26 | 0.66 1.38 | -0.92 -1.54", "O1 | -2.58 -1.00 1.07 | -0.43 -0.17 0.22 | 0.10 0.03 | -1.43 -1.67", "Si1 | 0.05 -1.78 0.81 | 0.18 0.14 -0.05 | 0.06 0.15 | 3.24 3.27", "Si2 | -1.58 0.62 -1.15 | 0.20 0.13 -0.14 | 0.05 0.14 | 3.25 3.27", "O2 | -0.16 1.19 -1.78 | 0.04 0.16 -0.37 | 0.00 0.03 | -1.67 -1.68", "O3 | 1.42 -1.08 1.34 | 0.30 -0.09 -0.10 | 0.01 0.02 | -1.68 -1.68", "Si3 | -2.02 -1.73 2.61 | -0.09 0.04 -0.08 | 0.01 0.01 | 3.33 3.35", "O4 | 0.41 -2.62 -0.49 | -0.04 -0.07 0.06 | 0.02 0.04 | -1.67 -1.67", "Si4 | -4.32 -1.24 0.49 | -0.16 -0.12 0.14 | 0.01 0.00 | 3.33 3.35"]}, "curves_in_HSE06": {"columns": "x | Q in u½Å | the cell's energy in eV above its own minimum, of C_O–Na_i(+2) | of C_O–Na_i(+1). Brackets mark a point that the curve leaves out, as one charge's electrons are changing their state there or before it, and a dash one that wasn't obtained.", "points": ["-0.26 | -2.37 | 2.674 | –", "-0.21 | -1.91 | 1.454 | (6.665)", "-0.15 | -1.37 | 0.622 | (5.744)", "-0.12 | -1.07 | 0.342 | (5.370)", "0.00 | 0.00 | 0.000 | (4.358)", "0.12 | 1.13 | 0.188 | 3.315", "0.25 | 2.27 | 0.544 | 2.333", "0.38 | 3.40 | 0.904 | 1.556", "0.50 | 4.53 | 1.212 | 0.976", "0.62 | 5.67 | 1.458 | 0.549", "0.75 | 6.80 | 1.656 | 0.248", "0.88 | 7.93 | 1.811 | 0.064", "1.00 | 9.07 | 1.925 | 0.000", "1.19 | 10.76 | (2.237) | 0.161", "1.35 | 12.28 | (2.797) | 0.633", "1.51 | 13.70 | (3.658) | 1.438", "1.66 | 15.07 | (4.896) | 2.645"]}, "host_crystal": {"primitive_cell_Å": ["4.9192 0.0000 0.0000", "-2.4596 4.2602 0.0000", "0.0000 0.0000 5.4160"], "supercell_matrix": [[-2, 1, 0], [-2, -3, 0], [2, 1, 2]], "nearest_image_Å": 13, "means_over_directions_in_r²SCAN": {"optical_permittivity": 2.4, "static_permittivity": 4.5, "mean_longitudinal_optical_phonon_meV": 124}, "masses_of_one_band_and_valley_in_HSE06": {"electron": {"density_of_states": 0.49, "harmonic_mean": 0.49}, "hole": {"density_of_states": 4.2, "harmonic_mean": 3.0}}}, "notes_on_the_results": {"notes_with_values_in_HSE06_unless_they_name_another_method": ["In C_O–Na_i(+2), C has left its site.", "The search for starts, in HSE06 or r²SCAN, met a state a little under its own lowest C_O–Na_i(+2), at this charge or another, in which the host had rearranged further or another defect had formed. That state wasn't taken as a start.", "At the other charge's structure C_O–Na_i(+1) has a lower electronic state than the one whose values are given: by 2.06 eV in HSE06 (net spin 0 μB), 2.30 eV in HISS (net spin 0 μB) and 1.78 eV in r²SCAN (net spin 0 μB).", "In the search for starts this pair at +2 and +1 lay above its separated parts at every Fermi level, so there it isn't bound, and would last only while they can't move.", "In HSE06 the range of the electron's barrier includes an extension from a point at which two orbitals seem to mix, which tends to be too high.", "In HSE06 and DD-r²SCAN the carrier changes its orbital on the defect between the minima. The curves keep to one orbital, so barriers beyond that change are less sure.", "In HSE06, DD-r²SCAN, HISS and r²SCAN an atom moves by over 0.6 Å, so one straight vibration describes the change only roughly.", "In DD-r²SCAN the level stops moving along the line before it reaches the valence band. An excited state, which an extended curve may follow, or other motions could still take it there, so this doesn't show that holes are captured slowly.", "A level that involves a strongly relaxed state can depend on the cell. "]}, "run_times": ["HSE06 relaxation and search for lower electronic states in our DFT code, 3 runs (145 atoms): 20 to 24 s each on one H100.", "HSE06 in our DFT code: both charges' relaxations, the points of both curves, and the searches for lower electronic states (145 atoms): 201 s on one H100.", "HSE06 relaxation of the perfect supercell, and band edges in the primitive cell, in our DFT code (144 atoms): 15 s on one H200.", "HSE06 electron–phonon couplings with the band edges in our DFT code (145 atoms): 134 s on one H100.", "DD-r²SCAN in our DFT code: both charges' relaxations, the points of both curves, and the searches for lower electronic states (145 atoms): 302 s on one H100.", "DD-r²SCAN relaxation of the perfect supercell, and band edges in the primitive cell, in our DFT code (144 atoms): 14 s on one H200.", "HISS in our DFT code: both charges' relaxations, the points of both curves, and the searches for lower electronic states (145 atoms): 281 s on one H100.", "HISS relaxation of the perfect supercell, and band edges in the primitive cell, in our DFT code (144 atoms): 24 s on one H200.", "r²SCAN in our DFT code: both charges' relaxations, the points of both curves, and the searches for lower electronic states (145 atoms): 949 s on 32 vCPUs (AMD EPYC 9755).", "r²SCAN relaxation of the perfect supercell, and band edges in the primitive cell, in our DFT code (144 atoms): 10 s on 32 vCPUs (AMD EPYC)."]}